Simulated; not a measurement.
{"formula": "PdPt3In4", "space_group": "R3", "property": "orbital make-up of the electronic states", "method": {"name": "r²SCAN, with Löwdin's projections of the states", "program": "our DFT code", "known_error": "In our tests on 61 crystals, our DFT code and VASP agreed within 0.05 eV on a centre and 1 point on a share nine times in ten, but another choice of orbitals often changes a share by 10 to 60% of itself, and typically moves a centre by 0.1 eV, or by 0.3 for an early metal's d and 0.7 for a metal's p."}, "notes": ["Our DFT code projects the states on free atoms' orbitals, made orthogonal by Löwdin's method, and our own script averages over energy, so counts and shares are approximate.", "A shell's centre is the mean energy of the middle 80% of its filled states, over all its element's atoms, and its marks are the means around their 10% and 90% points. Its count includes its share of the bonds, so a formally empty shell has one too.", "Energies are from the Fermi level, and states are counted down to −12 eV, or −17 for In 5s and In 5p. A shell may have gaps between its marks, so its centre is a mean and needn't be a level. Weight in a distant band can pull a mark far out, and the centre too.", "Densities of states are of both spins, and are converged to about 5%, except beside narrow peaks and in dips. Those at the Fermi level are averaged over about 0.1 eV, so beside a steep edge they take in its tail.", "The rest of the states lies in shells that aren't named, such as most elements' outer s, or in no orbital, as between the atoms. Most metals' empty p shells aren't projected on, so their neighbours' counts and shares take in part of that weight.", "These states are calculated without spin–orbit coupling, which would split In 5p and Pt 5d."], "values": {"filled_shells": {"Pd 4d": {"electrons_per_atom": 9.4, "centre_eV": -3.02, "lower_mark_eV": -4.6, "upper_mark_eV": -1.7}, "Pt 5d": {"electrons_per_atom": 9.1, "centre_eV": -3.22, "lower_mark_eV": -5.0, "upper_mark_eV": -1.7}, "In 5s": {"electrons_per_atom": 1.0, "centre_eV": -6.37, "lower_mark_eV": -9.3, "upper_mark_eV": -1.5}, "In 5p": {"electrons_per_atom": 2.1, "centre_eV": -4.04, "lower_mark_eV": -8.0, "upper_mark_eV": -0.7}}, "states_at_the_fermi_level_per_eV_per_atom": 0.28, "mean_states_per_eV_per_atom_in_ranges_from_the_fermi_level": {"−1.5 to 0 eV": 0.42, "−0.3 to 0 eV": 0.39, "0 to 0.3 eV": 0.19, "0 to 1.5 eV": 0.23}, "shares_at_the_fermi_level_percent": {"In 5p": 43, "Pt 5d": 28, "In 5s": 12, "Pd 4d": 7, "the rest": 10}, "states_at_the_fermi_level_per_eV_per_atom_of_its_element": {"Pd 4d": 0.16, "Pt 5d": 0.21, "In 5s": 0.069, "In 5p": 0.24}}, "structure": {"cell": {"a": 7.4, "c": 9.077}, "sites": [["Pd", "3a", 0, 0, 0], ["Pt", "9b", 0.0327, 0.7622, 0.4676], ["In", "3a", 0, 0, 0.6917], ["In", "9b", 0.1036, 0.3944, 0.9048]], "relaxed_in": "r²SCAN", "starting_structure": "a calculated one from the Open Quantum Materials Database"}, "ground_state": {"method": "r²SCAN", "program": "our DFT code", "energy_above_hull_meV_per_atom": 67, "magnetic_order": "none"}, "notes_on_the_results": {"notes": ["Within 1.5 eV of the Fermi level the density of states, per eV and atom and averaged over about 0.1 eV, is highest (0.59) at −1.30 eV. Within 1.5 eV of the Fermi level it is lowest (0.12) at +0.45 eV."]}, "run_times": {"this_property": ["Our DFT code, r²SCAN single point with density of states (8 atoms, 7×7×7 k-mesh, 13×13×13 k-mesh for the density of states): 45 s on 16 vCPUs (AMD EPYC)."]}}